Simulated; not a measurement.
{"material": "Fddd TiGe₂(010) on Fm-3m YSb(100)", "family": "joints between two conductors", "design": {"substrate": "YSb", "film": "TiGe2", "fit": 1}, "method": "One abrupt interface between two stoichiometric slabs in vacuum, at 0 K, with the film strained to the substrate. Indices are on the axes of each space group's standard setting. Each crystal was relaxed beforehand in r²SCAN+rVV10 in VASP. The learned potential PET-MAD ranked its faces and endings, and with D3 chose the arrangement, and but for magnetic metals and some other magnets set the film's thinning and inner displacements and each slab's far face, which DFT holds as they are. r²SCAN+rVV10 in our DFT code (PAW, 480 eV, dipole correction) relaxed up to 6 Å on each side of the interface, and the same atoms of each slab alone, for up to three pairs of endings. The values are those of the pair with the highest work of separation less the cost of its two cuts, which is the potential's less what the bare slabs gain in DFT.", "check_against_measurements": {"summary": "The works were compared with published values for 30 pairs. The 6 pairs of solid elements, whose values rest on estimated surface energies, were 0.27 J/m² off (root mean square), but the 24 of a metal on a carbide, nitride or boride, mostly measured as liquid drops and then raised by 28% (the median by which the solid metals' calculated surface energies exceed their liquids' measured surface tensions), were 1.3 J/m² too high on average, and their differences hardly beat predicting none (1.15 against 1.26 J/m²). The work functions of 41 faces, nearly all of elements, were 0.31 eV off, and 0.11 eV too low on average. Works between other compounds, and the distance, are unchecked. About a fifth of the library was added after this comparison: most of its magnets, ordered alloys and semimetals, every crystal of over 24 atoms, and those with Pr, Nd or a noble gas.", "properties": {"work of separation": {"bar": "missed, with an error in a change of 1.18 J/m², against a bar of 0.45 and 1.44 for predicting no change", "least_change_taken_as_resolved": "1.45 J/m²"}, "contact potential": {"bar": "missed, with an error in a change of 0.41 eV, against a bar of 0.30 and 0.82 for predicting no change", "least_change_taken_as_resolved": "0.45 eV"}}}, "warnings": ["Nothing tests how far the two crystals would react in time, or whether this interface could be grown. Other faces, endings or oxygen contents can give very different values."], "caution": "Some of these results are doubtful; see the notes after them.", "substrate": {"formula": "YSb", "space_group": "Fm-3m", "lattice_lengths_A": [6.192, 6.192, 6.192], "face": "(100)", "cells_in_the_ending": 1, "outer_planes_before_relaxing": "YSb, YSb at 3.1 Å", "on_the_relaxed_bare_face": "each element's outermost atom lies at a depth of 0.0 Å for Sb and 0.2 Å for Y", "bare_work_function_eV": 4.08}, "film": {"formula": "TiGe2", "space_group": "Fddd", "lattice_lengths_A": [5.016, 8.589, 8.74], "face": "(010)", "cells_in_the_ending": 1, "outer_planes_before_relaxing": "Ge, Ti at 0.7 Å, Ge at 1.4 Å, Ge at 2.1 Å", "on_the_relaxed_bare_face": "each element's outermost atom lies at a depth of 0.0 Å for Ge and 0.7 Å for Ti", "note": "The lattice lengths are the unstrained crystal's, and the bare levels the strained film's.", "bare_work_function_eV": 4.58}, "fit": "5 cells of TiGe₂(010) on 6 of YSb(100), with [30-1] along [011], in 115.0 Å² and 138 atoms; the film is strained by +4.3% and +0.6% in the plane and −1.0% along its normal", "values": {"work_of_separation_J_per_m2": 1.23, "shortest_distance_across_A": 2.63, "contact_potential_eV": 0.49}, "standard_errors": {}, "definitions": {"work_of_separation_J_per_m2": "The energy to part the interface into two relaxed slabs, with the film still strained.", "shortest_distance_across_A": "The shortest distance between an atom of the substrate and one of the film.", "contact_potential_eV": "The film's work function less the substrate's, on the bare faces that join."}, "search": ["the learned potential PET-MAD, with D3's dispersion, relaxed 32 placings, and has a work of separation of 1.34 J/m² for this one", "YSb ends, before relaxing and in one cell of its face, in YSb, YSb at 3.1 Å", "TiGe₂ ends, before relaxing and in one cell of its face, in Ge, Ti at 0.7 Å, Ge at 1.4 Å, Ge at 2.1 Å"], "other_endings": [], "bonding": "shortest distance across 2.63 Å (Ge–Sb, the film's atom first); contacts within 1.17 times their covalent radii and 0.7 Å of both atoms' shortest: Ge–Sb 3.5 per nm² at 2.63–2.81 Å, Ti–Sb 4.3 per nm² at 2.84–3.17 Å, Ge–Y 7.8 per nm² at 2.87–3.29 Å, Ti–Y 0.9 per nm² at 3.62 Å", "structure": {"cell_A": [[-8.757, 0.0, 0.0], [-4.379, -13.136, 0.0], [0.0, 0.0, 38.4]], "symbols": "Y Sb Y Sb Y Sb Y Sb Y Sb Y Sb Y Sb Y Sb Y Sb Y Sb Y Sb Y Sb Y Sb Y Sb Y Sb Y Sb Y Sb Y Sb Y Sb Y Sb Y Sb Y Sb Y Sb Y Sb Ge Ti Ge Ge Ti Ge Ge Ti Ge Ge Ti Ge Ge Ti Ge Ge Ti Ge Ge Ti Ge Ge Ti Ge Ge Ti Ge Ge Ti Ge Ge Ti Ge Ge Ti Ge Ge Ti Ge Ge Ti Ge Ge Ti Ge Ge Ti Ge Ge Ti Ge Ge Ti Ge Ge Ti Ge Ge Ti Ge Ge Ti Ge Ge Ti Ge Ge Ti Ge Ge Ti Ge Ge Ti Ge Ge Ti Ge Ge Ti Ge Ge Ti Ge Ge Ti Ge Ge Ti Ge", "substrate_atoms": 48, "positions_from_the_learned_potential_A": [[-6.57, -6.56, 7.87], [-8.76, -8.75, 7.62], [-8.76, -8.75, 10.78], [-6.57, -6.56, 10.86], [-6.56, -6.6, 13.91], [-8.77, -8.76, 13.94], [-8.82, -8.61, 17.05], [-6.52, -6.58, 16.94], [-6.57, -2.18, 7.87], [-8.76, -4.37, 7.62], [-8.76, -4.37, 10.78], [-6.57, -2.18, 10.86], [-6.55, -2.16, 13.86], [-8.74, -4.39, 13.8], [-8.64, -4.41, 16.78], [-6.64, -2.08, 16.84], [-2.19, -6.56, 7.87], [-4.38, -8.75, 7.62], [-4.38, -8.75, 10.78], [-2.19, -6.56, 10.86], [-10.94, -6.58, 13.89], [-4.37, -8.77, 13.93], [-4.41, -8.69, 17.03], [-2.35, -6.24, 16.95], [-2.19, -2.18, 7.87], [-4.38, -4.37, 7.62], [-4.38, -4.37, 10.78], [-2.19, -2.18, 10.86], [-2.19, -2.2, 13.94], [-4.39, -4.38, 13.87], [-4.55, -4.18, 16.94], [-2.05, -2.37, 17.04], [-6.57, -10.94, 7.87], [-8.76, -13.13, 7.62], [-8.76, -13.13, 10.78], [-6.57, -10.94, 10.86], [-6.57, -10.95, 13.95], [-8.74, -13.12, 13.91], [-4.37, -0.09, 17.01], [-6.56, -11.06, 17.09], [-10.95, -10.94, 7.87], [-4.38, -13.13, 7.62], [-4.38, -13.13, 10.78], [-10.95, -10.94, 10.86], [-10.94, -10.95, 13.93], [-4.39, -13.13, 13.9], [-8.76, -0.02, 17.0], [-10.98, -10.82, 17.06], [-6.6, -1.86, 30.78], [-2.25, -1.85, 30.13], [-4.43, -0.52, 29.6], [-4.44, -3.14, 29.09], [-6.64, -1.84, 28.07], [-2.25, -1.84, 27.42], [-4.44, -0.53, 26.8], [-4.45, -3.15, 26.14], [-6.63, -1.83, 25.34], [-2.25, -1.84, 24.64], [-4.44, -0.53, 23.98], [-4.47, -3.15, 23.27], [-6.69, -1.86, 22.45], [-2.23, -1.79, 21.81], [-8.87, -3.07, 20.95], [-4.64, -3.72, 19.97], [-6.48, -1.81, 19.65], [-3.33, -1.54, 19.39], [-2.22, -4.48, 30.78], [-6.63, -4.48, 30.13], [-8.81, -3.14, 29.6], [-8.82, -5.77, 29.09], [-2.26, -4.46, 28.07], [-6.63, -4.47, 27.42], [-8.82, -3.15, 26.8], [-8.82, -5.78, 26.14], [-2.25, -4.46, 25.34], [-6.63, -4.46, 24.64], [-8.82, -3.13, 23.85], [-8.87, -5.74, 23.28], [-2.35, -4.42, 22.4], [-6.6, -4.47, 21.86], [-4.49, -5.99, 21.07], [-8.89, -5.86, 20.6], [-2.2, -4.55, 19.61], [-7.28, -4.36, 19.3], [-10.97, -9.74, 30.78], [-6.63, -9.73, 30.13], [-8.81, -8.4, 29.6], [-8.82, -11.03, 29.09], [-11.02, -9.72, 28.07], [-6.63, -9.72, 27.42], [-8.82, -8.41, 26.8], [-8.82, -11.03, 26.14], [-11.01, -9.72, 25.34], [-6.63, -9.72, 24.64], [-8.82, -8.39, 23.94], [-8.83, -11.02, 23.33], [-11.06, -9.71, 22.57], [-6.62, -9.73, 21.9], [-4.47, -11.05, 21.03], [-8.83, -11.1, 20.58], [-11.0, -9.85, 19.83], [-7.09, -9.53, 19.29], [-6.6, -7.11, 30.78], [-11.01, -7.1, 30.13], [-4.43, -5.77, 29.6], [-4.44, -8.4, 29.09], [-6.64, -7.09, 28.07], [-11.01, -7.09, 27.42], [-4.44, -5.78, 26.8], [-4.45, -8.4, 26.14], [-6.63, -7.09, 25.34], [-11.01, -7.09, 24.64], [-4.44, -5.79, 23.88], [-4.47, -8.42, 23.27], [-6.65, -7.1, 22.55], [-11.04, -7.1, 21.87], [-8.84, -8.46, 21.19], [-4.49, -8.51, 20.09], [-6.67, -7.04, 19.75], [-10.64, -7.42, 19.25], [-6.6, -12.36, 30.78], [-11.01, -12.36, 30.13], [-4.43, -11.02, 29.6], [-8.82, -0.52, 29.09], [-6.64, -12.35, 28.07], [-11.01, -12.35, 27.42], [-4.44, -11.03, 26.8], [-8.82, -0.52, 26.14], [-6.63, -12.34, 25.34], [-11.01, -12.34, 24.64], [-4.45, -11.04, 23.89], [-8.82, -0.52, 23.24], [-6.61, -12.34, 22.55], [-11.07, -12.31, 21.89], [-4.55, -0.52, 21.35], [-8.8, -0.47, 20.07], [-6.64, -12.21, 19.82], [-10.69, -12.45, 19.24]], "relaxed_positions_A": [[-6.57, -6.56, 7.87], [-8.76, -8.75, 7.62], [-8.76, -8.75, 10.78], [-6.57, -6.56, 10.86], [-6.58, -6.56, 13.92], [-8.77, -8.74, 13.95], [-8.79, -8.63, 17.06], [-6.55, -6.51, 17.03], [-6.57, -2.18, 7.87], [-8.76, -4.37, 7.62], [-8.76, -4.37, 10.78], [-6.57, -2.18, 10.86], [-6.57, -2.14, 13.88], [-8.76, -4.37, 13.79], [-8.69, -4.3, 16.75], [-6.6, -2.11, 16.88], [-2.19, -6.56, 7.87], [-4.38, -8.75, 7.62], [-4.38, -8.75, 10.78], [-2.19, -6.56, 10.86], [-10.96, -6.55, 13.89], [-4.39, -8.74, 13.94], [-4.42, -8.65, 17.05], [-2.29, -6.27, 16.97], [-2.19, -2.18, 7.87], [-4.38, -4.37, 7.62], [-4.38, -4.37, 10.78], [-2.19, -2.18, 10.86], [-2.22, -2.15, 13.91], [-4.4, -4.36, 13.89], [-4.47, -4.19, 16.96], [-2.1, -2.26, 16.99], [-6.57, -10.94, 7.87], [-8.76, -13.13, 7.62], [-8.76, -13.13, 10.78], [-6.57, -10.94, 10.86], [-6.58, -10.92, 13.94], [-8.76, -13.09, 13.91], [-4.42, -0.01, 17.04], [-6.53, -11.04, 17.08], [-10.95, -10.94, 7.87], [-4.38, -13.13, 7.62], [-4.38, -13.13, 10.78], [-10.95, -10.94, 10.86], [-10.96, -10.92, 13.93], [-4.4, -13.1, 13.91], [-8.73, -0.03, 17.0], [-10.99, -10.79, 17.07], [-6.6, -1.89, 30.86], [-2.25, -1.88, 30.22], [-4.43, -0.55, 29.68], [-4.45, -3.18, 29.17], [-6.64, -1.87, 28.15], [-2.25, -1.87, 27.51], [-4.44, -0.56, 26.89], [-4.45, -3.18, 26.22], [-6.63, -1.87, 25.43], [-2.26, -1.87, 24.73], [-4.44, -0.56, 24.01], [-4.46, -3.18, 23.3], [-6.67, -1.89, 22.53], [-2.28, -1.84, 21.8], [-8.87, -3.08, 21.01], [-4.51, -3.63, 20.07], [-6.42, -1.82, 19.7], [-3.36, -1.43, 19.36], [-2.22, -4.52, 30.86], [-6.63, -4.51, 30.22], [-8.81, -3.18, 29.68], [-8.83, -5.81, 29.17], [-2.26, -4.5, 28.15], [-6.63, -4.5, 27.51], [-8.82, -3.19, 26.89], [-8.83, -5.81, 26.22], [-2.26, -4.5, 25.43], [-6.63, -4.5, 24.73], [-8.82, -3.17, 23.89], [-8.84, -5.79, 23.33], [-2.31, -4.48, 22.51], [-6.61, -4.51, 21.87], [-4.46, -5.98, 21.08], [-8.87, -5.97, 20.67], [-2.15, -4.66, 19.7], [-7.4, -4.4, 19.32], [-10.98, -9.77, 30.86], [-6.63, -9.77, 30.22], [-8.81, -8.43, 29.68], [-8.83, -11.06, 29.17], [-11.02, -9.75, 28.15], [-6.63, -9.75, 27.51], [-8.82, -8.44, 26.89], [-8.83, -11.07, 26.22], [-11.01, -9.75, 25.43], [-6.63, -9.75, 24.73], [-8.83, -8.43, 23.99], [-8.82, -11.06, 23.37], [-11.05, -9.75, 22.61], [-6.61, -9.76, 21.92], [-4.45, -11.05, 21.09], [-8.84, -11.13, 20.53], [-11.0, -9.87, 19.86], [-6.99, -9.55, 19.31], [-6.6, -7.14, 30.86], [-11.01, -7.14, 30.22], [-4.43, -5.8, 29.68], [-4.45, -8.43, 29.17], [-6.64, -7.13, 28.15], [-11.01, -7.13, 27.51], [-4.44, -5.81, 26.89], [-4.45, -8.44, 26.22], [-6.63, -7.12, 25.43], [-11.01, -7.12, 24.73], [-4.44, -5.82, 23.92], [-4.45, -8.44, 23.34], [-6.61, -7.12, 22.6], [-11.02, -7.13, 21.92], [-8.83, -8.52, 21.23], [-4.47, -8.51, 20.16], [-6.66, -7.1, 19.81], [-10.66, -7.45, 19.29], [-6.6, -12.4, 30.86], [-11.01, -12.39, 30.22], [-4.43, -11.06, 29.68], [-8.83, -0.55, 29.17], [-6.64, -12.38, 28.15], [-11.01, -12.38, 27.51], [-4.44, -11.07, 26.89], [-8.83, -0.56, 26.22], [-6.63, -12.38, 25.43], [-11.01, -12.38, 24.73], [-4.45, -11.07, 23.94], [-8.82, -0.56, 23.3], [-6.6, -12.37, 22.59], [-11.07, -12.33, 21.94], [-4.54, -0.5, 21.39], [-8.82, -0.54, 20.11], [-6.6, -12.18, 19.85], [-10.84, -12.46, 19.28]], "largest_force_eV_per_A": 0.034}, "notes_on_the_results": {"warnings": ["YSb has few states at its Fermi level, which its faces, strain or doping can therefore move, and it's calculated without spin–orbit coupling.", "The joined cell has rearranged, moving an atom of Ge in TiGe₂ by 1.2 Å, and another search could end elsewhere."]}, "run_times": ["structure search with the learned potential PET-MAD and D3 (138 atoms): 201 s on 16 vCPUs (AMD EPYC).", "r²SCAN+rVV10 relaxation of a slab in our DFT code, 3 runs (48 to 138 atoms): 75 to 473 s each on 16 vCPUs (Intel Xeon).", "r²SCAN+rVV10 single point of a slab in our DFT code, 2 runs (90 to 138 atoms): 128 to 765 s each on 60 vCPUs (Intel Xeon).", "r²SCAN+rVV10 single point of a slab in our DFT code (48 atoms): 145 s on 16 vCPUs (Intel Xeon)."]}